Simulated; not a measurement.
{"formula": "TaV3Te8", "space_group": "R-3m", "property": "relaxed structure and formation energy", "method": {"name": "r²SCAN+rVV10", "program": "dft", "known_error": "On layered crystals in our tests, it missed measured formation enthalpies by 0.08 eV per atom and volumes by 1.9% on average. Its competing phases and elements may have used any of our builds. Put on one zero, their energies agreed within 0.13 meV per atom in nine of ten, but about one magnetic run in fifty ended in another state."}, "notes": ["A learned potential took the relaxation's first steps, and DFT finished it. No distortion of lower symmetry was looked for, except any that an order of spins or orbitals brings, so the crystal may be unstable against one.", "The values with spin–orbit coupling rest on a further run, with no atom moved and the spins started along c. All the others leave it out.", "The hull is built from a list of measured and predicted phases of these elements, in the same method. Most of those were relaxed by a learned potential and then loosely by DFT, which in a few left the potential's cell as it was.", "In our tests the cohesive energies of 22 transition metals missed by 0.4 eV per atom on average, and a compound carries its elements' errors in proportion.", "The states at the Fermi level are averaged over about 0.1 eV.", "A label such as Te1 counts that element's sites, in the structure's order.", "The formation energy is relative to bcc Ta, bcc V and trigonal Te.", "r²SCAN+rVV10 can give a metal moments that are too large, or that the real one lacks, and can choose the wrong order."], "caution": "Some of these results are doubtful; see the notes after them.", "structure": {"cell": {"a": 7.388, "c": 41.453}, "sites": [["Ta", "6c", 0, 0, 0.2492], ["V", "18h", 0.1499, 0.8501, 0.0832], ["Te", "6c", 0, 0, 0.1286], ["Te", "6c", 0, 0, 0.3812], ["Te", "18h", 0.1616, 0.8384, 0.4566], ["Te", "18h", 0.1658, 0.8342, 0.9597]], "relaxed_in": "r²SCAN+rVV10", "before_relaxation": {"source": "a calculated one from the Alexandria database", "space_group": "R-3m", "cell": {"a": 7.289, "c": 21.963}, "sites": [["Ta", "3a", 0, 0, 0], ["V", "9e", 0.5, 0, 0], ["Te", "6c", 0, 0, 0.2551], ["Te", "18h", 0.1629, 0.8371, 0.5861]]}}, "values": {"formation_energy_eV_per_atom": -0.452, "energy_above_hull_meV_per_atom": 65, "cohesive_energy_eV_per_atom": 4.05, "band_gap_eV": 0.0, "states_at_fermi_level_per_eV_per_atom": 0.51, "unenhanced_sommerfeld_coefficient_mJ_per_K2_per_mol_of_atoms": 1.21, "density_g_per_cm3": 6.89, "volume_Å3_per_atom": 27.22, "magnetic_order": "ferromagnetic", "kind_of_order_is_decided_in_this_method": false, "net_moment_μB_per_formula_unit": 4.92, "formation_energy_with_spin_orbit_eV_per_atom": -0.452, "band_gap_with_spin_orbit_eV": 0.0, "states_at_fermi_level_with_spin_orbit_per_eV_per_atom": 0.47, "dimensions_of_bonding": 2, "is_polar": false, "nearest_neighbours_Å": {"V–Te": 2.69, "Ta–Te": 2.73}, "neighbours": {"Ta": "6 Te (3 at 2.73 and 3 at 2.81 Å) [TaTe₆ octahedron, angles 83 to 94°]", "V": "6 Te (1 at 2.69, 2 at 2.70 and 3 at 2.77 Å) and 2 V at 3.32 Å [VTe₆ octahedron, angles 80 to 104°]", "Te1": "3 V at 2.69 Å", "Te2": "3 V at 2.77 Å", "Te3": "1 Ta at 2.73 Å and 2 V at 2.77 Å", "Te4": "2 V at 2.70 Å and 1 Ta at 2.81 Å"}, "shortest_distances_of_other_pairs_Å": {"Ta–V": 3.7}, "lowest_mixture_of_other_formulas": [{"formula": "VTe2", "space_group": "Pa-3", "share_of_atoms": 0.75, "formation_energy_eV_per_atom": -0.547, "structure_is_by_analogy": true}, {"formula": "TaTe2", "space_group": "C2/m", "share_of_atoms": 0.25, "formation_energy_eV_per_atom": -0.428, "structure_is_from": "the Materials Project"}], "energy_above_that_mixture_meV_per_atom": 65}, "notes_on_the_results": {"notes": ["The crystal's relaxation began in space group R-3m with 12 atoms in the primitive cell, and didn't keep that symmetry.", "Through its 6 Te, Ta shares edges with 6 V. Through its 6 Te, V shares edges with 2 Ta and 4 V.", "The strongest bonds, judged by their lengths, form layers, and the shortest contact between those is Te–Te at 3.96 Å.", "Another structure of this formula, one from Alexandria in space group C2, lies 9 meV per atom above the crystal.", "The magnetic order is undecided, since the lowest states are too close to rank with confidence."]}, "run_times": {"relaxation_and_ground_state": ["The learned potential PET-OMat, first guess at the structure, which DFT may not use (12 atoms): 12 s on 4 vCPUs (AMD EPYC).", "r²SCAN+rVV10 single point, 2 runs (12 atoms): 26 s (32 k-points, spin-polarised) and 29 s (162 k-points, light settings) on 4 vCPUs (Intel Xeon).", "r²SCAN+rVV10 single point, 14 runs (spin-polarised): from 10 s (12 atoms, 256 k-points, light settings) to 3.2 min (24 atoms, 100 k-points, light settings) on 16 vCPUs, summing to 17 min.", "r²SCAN+rVV10 relaxation, 13 runs (spin-polarised): from 21 s (12 atoms, 400 k-points, 3 steps) to 6.7 min (24 atoms, 60 k-points, 12 steps) on 16 vCPUs, summing to 36 min.", "r²SCAN+rVV10 single point with band energies (24 atoms, 144 k-points, bands at 121 k-points, spin-polarised): 5.7 min on 16 vCPUs (Intel Xeon).", "r²SCAN+rVV10 single point with density of states (24 atoms, 32 k-points, 256-point k-mesh for the density of states, spin-polarised): 2.6 min on 16 vCPUs (Intel Xeon).", "r²SCAN+rVV10+SOC single point with density of states (24 atoms, 32 k-points, 256-point k-mesh for the density of states): 7.7 min on 16 vCPUs (Intel Xeon).", "Together these used 18 vCPU-hours."]}}